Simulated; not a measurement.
{"formula": "BiIrSe", "space_group": "P2_13", "property": "piezoelectric response", "method": {"name": "r²SCAN, from the Berry phases and stresses of strained cells, the Born charges and the vibrations at Γ, at 0 K", "program": "dft", "known_error": "In our tests of r²SCAN on three crystals like wurtzite, d₃₃ was 2 to 20% from the measured one, and a soft crystal's coefficients, or those whose electrons' and atoms' parts largely cancel, can be much further off."}, "notes": ["The coefficients are the independent ones of one domain, in Voigt's notation, with x along a and y in the plane of a and b. e is for a held strain, and d for a free crystal.", "The values leave out spin–orbit coupling.", "The remaining notes are on the crystal's structure and ground state.", "Without spin–orbit coupling, the gap in r²SCAN of a compound of Pb, Bi or Po can be far wider than the real one, as it is in PbTe and Bi₂Te₃.", "With spin–orbit coupling a gap in r²SCAN is usually too narrow, so it needn't be nearer the real one than the gap without."], "structure": {"cell": {"a": 6.345}, "sites": [["Bi", "4a", 0.3703, 0.3703, 0.3703], ["Ir", "4a", 0.0132, 0.0132, 0.0132], ["Se", "4a", 0.6208, 0.6208, 0.6208]], "relaxed_in": "r²SCAN", "starting_structure": "a calculated one from the Materials Project"}, "values": {"largest_longitudinal_e_C_per_m2": 0.11, "largest_longitudinal_d_pC_per_N": 0.8, "largest_shear_d_pC_per_N": 1.4, "size_of_hydrostatic_d_pC_per_N": 0.0, "largest_longitudinal_g_mV_m_per_N": 3.4, "largest_thickness_coupling_k2_percent": 0.0, "largest_shear_thickness_coupling_k2_percent": 0.1, "largest_clamped_film_e31f_C_per_m2": 0.12, "largest_harvesting_figure_GPa": 0.1, "e_C_per_m2": {"e14": -0.1}, "d_pC_per_N": {"d14": -1.4}, "elastic_constants_GPa": {"C11": 254, "C12": 66.3, "C44": 66.5}}, "ground_state": {"method": "r²SCAN", "program": "dft", "energy_above_hull_meV_per_atom": 0, "magnetic_order": "none"}, "notes_on_the_results": {"notes": ["The longitudinal e is largest in size along [111], at −0.11 C/m². Of that, +0.10 comes from the electrons with the atoms held, and −0.21 from the atoms' shifts, to which the vibration at 156 cm⁻¹ (47% Bi, 36% Ir and 17% Se, by kinetic energy) gives −0.39.", "A plate's most nearly longitudinal thickness vibration has a coupling k² of under 0.1%, however the plate is cut. A shear thickness vibration's k² is up to 0.1%, with the normal along (x, y, z) = (0.71, 0.00, 0.71). Its motion is along (x, y, z) = (0.00, 1.00, 0.00), with an e of 0.10 C/m² in size and a stiffness at zero field of 66.5 GPa. The static permittivity along that normal is 27.5.", "In a film that its substrate holds in the plane, the transverse coefficient e₃₁,f, which is the charge on its faces for a stretch in the plane, is up to 0.12 C/m² in size, with the film's normal along (x, y, z) = (0.40, 0.40, 0.82). With that normal, e₃₁,f is +0.12 C/m² for a stretch along (x, y, z) = (0.71, −0.71, 0.00), against +0.03 for one across that. Of the +0.12, −0.10 comes from the electrons with the atoms held, and +0.22 from the atoms' shifts, to which the vibration at 156 cm⁻¹ (47% Bi, 36% Ir and 17% Se, by kinetic energy) gives +0.41. The harvesting figure e₃₁,f²/ε is up to 0.1 GPa, with the normal along (x, y, z) = (0.40, 0.40, 0.82), where the film's relative permittivity is 27.5.", "In size, the largest longitudinal d is 0.8 pC/N, along [111]. The largest voltage coefficient g of a plate with electrodes on its faces, which is d over the free crystal's permittivity, both along its normal, is 3.4 mV m/N, along [111]. The largest shear coefficient of any cut is 1.4 pC/N in size, with the field along [001], and the shear in the plane normal to the field. The crystal isn't polar, so an equal pressure on all sides gives no polarisation."]}, "run_times": {"this_property": ["r²SCAN DFPT Γ-point phonons, permittivity and Born charges with their ground state (12 atoms, 5×5×5 k-mesh, 5×5×5 k-mesh for the density and further k-points of its own for the field's response): 78 s on 16 vCPUs (AMD EPYC).", "r²SCAN single point with Berry-phase polarisation (12 atoms, 6×6×6 k-mesh): 71 s on 4 vCPUs (Intel Xeon).", "r²SCAN single point with Berry-phase polarisation, 2 runs (12 atoms, 6×6×6 k-mesh): 62 to 63 s each on 16 vCPUs.", "Together these used 59 vCPU-minutes."]}}